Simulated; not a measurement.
{"material": "amorphous Ge₃₁Ti₃₁Si₁₉Te₁₉ oxide", "family": "optical oxide films and glasses", "design": {"base": "Ge", "second": "Te", "second_percent": 19, "third": "Si", "third_percent": 19, "fourth": "Ti", "fourth_percent": 31}, "nominal_atomic_percent": {"Ge": 10.33, "O": 66.67, "Si": 6.33, "Te": 6.33, "Ti": 10.33}, "method": "One cell of this glass, which learned potentials quenched from the melt and DFT then relaxed. One cell's values scatter about the glass's. Springs kept the hot anions from pairing. So fast a quench leaves more disorder than a real glass has, and the composition may really crystallise or unmix. VASP then calculated the cells in r²SCAN+rVV10 at one k-point, without spin. A cell counts as relaxed if no force is over 0.15 eV/Å. A learned potential proposes how the ions follow a strain or a field, and directions in which it slides are pinned. That can leave one cell's modulus a fifth too high. The moduli are Voigt's averages, an upper bound. Neighbours are counted within 1.32 times the cation's usual distance to its three nearest anions, and their means are over the cations. The mean bond length averages each kind of bond's median. The formation energy is from the elements' crystals and molecules, whose runs had their own cutoff and k-meshes, with no correction. The electrons' responses are plain r²SCAN's. The spectrum is of independent electrons on a finer mesh, with the empty bands raised by HSE06's shift. Tauc's line is fitted where α is 30,000 to 200,000 per cm, and no gap is given where it ends well below the cells' lowest transitions. The index is at 633 nm, from ε∞ in a finite field, with that spectrum's dispersion.", "check_against_measurements": {"summary": "Against measurements on dense films and bulk glasses of oxides and oxynitrides, this method's mean error, and its root-mean-square error in a change, were: density 1% low and 5% (45 cases); Young's modulus 18% low and 21% (29 cases); index 1% high and 3% (34 cases); dielectric constant κ 3% low and 37% (76 cases); Tauc gap 13% low and 23% (31 cases, and 1 with no value). Over amorphous materials of all sorts, they were 1% high and 2% for 50 bond lengths, and 1% high and 13% for 53 coordination numbers. No formation energy or thermal conductivity was compared.", "properties": {"density": {"bar": "met", "least_change_taken_as_resolved": "12%"}, "Young's modulus": {"bar": "missed, with an error in a change of 21% (23% among films), against a bar of 11% and 64% for predicting no change", "least_change_taken_as_resolved": "26%"}, "refractive index": {"bar": "missed, with an error in a change of 4.1% among films, against a bar of 3.5% and 19% for predicting no change", "least_change_taken_as_resolved": "7%"}, "dielectric constant κ": {"bar": "missed, with an error in a change of 37% (45% among films), against a bar of 15% and 90% for predicting no change", "least_change_taken_as_resolved": "57%"}, "Tauc gap": {"bar": "missed, with an error in a change of 23%, against a bar of 9% and 39% for predicting no change", "least_change_taken_as_resolved": "26%"}, "mean bond length": {"bar": "missed, with an error in a change of 2.7% among films, against a bar of 2% and 22% for predicting no change", "least_change_taken_as_resolved": "4%"}, "mean coordination number": {"bar": "missed, with an error in a change of 13% (15% among films), against a bar of 10% and 69% for predicting no change", "least_change_taken_as_resolved": "17%"}}}, "atoms_in_the_cell": {"Ge": 10, "O": 64, "Si": 6, "Te": 6, "Ti": 10}, "density_g_per_cm3": 3.846, "youngs_modulus_gpa": 60.302, "mean_coordination": 4.5, "mean_bond_length_angstrom": 1.813, "formation_energy_ev_per_atom": -2.309, "static_dielectric_constant": 11.438, "refractive_index": 1.893, "tauc_gap_ev": 4.401, "bulk_modulus_gpa": 42.826, "shear_modulus_gpa": 23.829, "electronic_dielectric_constant": 3.45, "hse06_gap_between_levels_at_gamma_ev": 4.494, "failures": [], "structure_from_the_learned_potential": {"cubic_cell_side_angstrom": 11.077, "positions_angstrom": {"Ge": [[6.05, 2.171, 7.454], [9.004, 4.505, 1.98], [9.8, 2.573, 10.43], [8.441, 3.865, 5.771], [3.717, 8.647, 9.952], [7.51, 9.872, 5.881], [10.342, 4.905, 8.433], [4.617, 2.695, 10.174], [4.782, 2.453, 2.054], [10.917, 3.37, 4.16]], "O": [[0.594, 5.788, 7.848], [4.072, 4.302, 10.605], [9.564, 6.109, 9.533], [8.867, 8.314, 10.151], [10.036, 10.672, 9.248], [4.944, 4.12, 2.514], [9.03, 3.425, 0.622], [2.068, 9.221, 3.447], [9.341, 2.803, 4.748], [9.451, 7.85, 7.51], [3.87, 7.034, 10.744], [5.471, 2.13, 0.495], [10.397, 4.618, 2.968], [6.152, 9.346, 6.862], [10.238, 1.539, 7.342], [6.609, 9.533, 3.401], [4.405, 8.158, 3.961], [2.749, 5.05, 6.486], [4.672, 10.056, 10.212], [0.555, 10.446, 6.692], [4.285, 0.192, 7.963], [7.154, 2.974, 6.4], [4.526, 2.561, 6.732], [7.149, 8.435, 0.745], [7.062, 6.696, 7.16], [10.921, 1.418, 0.08], [7.18, 0.235, 4.965], [0.468, 4.454, 5.36], [9.026, 10.474, 0.738], [3.011, 2.927, 4.407], [0.332, 8.126, 1.814], [2.143, 6.83, 4.695], [8.572, 1.88, 9.443], [8.204, 8.366, 5.206], [6.67, 5.863, 10.554], [4.808, 5.697, 8.203], [5.617, 1.368, 3.209], [0.615, 1.647, 5.15], [0.942, 8.119, 6.615], [7.526, 3.996, 2.746], [1.923, 1.507, 7.382], [5.218, 4.927, 5.026], [1.921, 10.673, 9.072], [8.915, 6.134, 1.311], [5.403, 8.189, 8.85], [6.866, 0.625, 7.702], [10.332, 6.897, 5.406], [10.627, 9.352, 4.166], [2.356, 8.928, 0.141], [6.307, 6.739, 2.705], [3.192, 1.847, 9.698], [6.554, 10.831, 1.178], [7.253, 10.331, 9.725], [0.353, 10.762, 2.074], [9.019, 10.26, 6.7], [9.172, 4.807, 7.102], [0.763, 2.553, 2.868], [7.898, 5.329, 4.915], [10.82, 3.588, 9.429], [0.27, 8.229, 9.35], [5.911, 2.916, 9.032], [3.147, 1.866, 1.953], [2.886, 7.028, 2.208], [2.896, 8.325, 8.415]], "Si": [[0.539, 9.394, 2.896], [2.84, 7.807, 3.691], [7.544, 9.979, 0.194], [9.853, 7.685, 9.045], [0.54, 1.023, 6.657], [2.867, 0.797, 8.51]], "Te": [[5.302, 7.263, 7.136], [1.704, 7.264, 0.744], [7.207, 0.337, 2.991], [2.125, 1.455, 3.588], [5.512, 8.407, 2.317], [10.831, 10.605, 0.046]], "Ti": [[8.607, 6.758, 5.992], [3.848, 3.913, 5.714], [8.039, 6.887, 11.061], [1.159, 5.971, 6.049], [5.732, 10.236, 8.604], [6.198, 5.047, 3.478], [10.445, 8.867, 5.924], [4.941, 5.726, 9.985], [1.315, 9.161, 8.122], [8.947, 0.539, 8.22]]}}, "structure_relaxed_by_dft": {"cubic_cell_side_angstrom": 11.095, "positions_angstrom": {"Ge": [[6.05, 2.179, 7.438], [8.958, 4.377, 2.06], [9.741, 2.576, 10.511], [8.428, 3.927, 5.804], [3.746, 8.652, 9.971], [7.525, 9.967, 5.886], [10.286, 5.003, 8.501], [4.626, 2.698, 10.158], [4.814, 2.369, 2.023], [10.943, 3.33, 4.236]], "O": [[0.555, 5.823, 7.9], [4.074, 4.305, 10.598], [9.481, 6.271, 9.546], [8.804, 8.432, 10.238], [10.073, 10.681, 9.264], [4.921, 4.039, 2.524], [8.919, 3.152, 0.818], [2.079, 9.21, 3.437], [9.355, 2.814, 4.863], [9.444, 7.991, 7.544], [3.948, 7.045, 10.77], [5.481, 2.085, 0.445], [10.355, 4.559, 3.032], [6.174, 9.4, 6.869], [10.305, 1.598, 7.436], [6.657, 9.469, 3.335], [4.431, 8.144, 3.898], [2.729, 5.072, 6.551], [4.69, 10.086, 10.206], [0.544, 10.483, 6.708], [4.34, 0.243, 7.965], [7.093, 3.06, 6.376], [4.511, 2.594, 6.739], [7.187, 8.314, 0.743], [7.072, 6.779, 7.186], [10.972, 1.458, 0.023], [7.187, 0.223, 4.861], [0.461, 4.505, 5.379], [9.167, 10.433, 0.713], [3.012, 2.937, 4.412], [0.326, 8.171, 1.784], [2.164, 6.853, 4.735], [8.563, 1.894, 9.454], [8.264, 8.455, 5.233], [6.688, 5.789, 10.524], [4.832, 5.747, 8.173], [5.672, 1.227, 3.083], [0.594, 1.688, 5.182], [0.945, 8.163, 6.636], [7.487, 3.933, 2.888], [1.959, 1.502, 7.362], [5.167, 4.97, 5.038], [1.965, 10.685, 9.055], [8.885, 5.959, 1.267], [5.407, 8.235, 8.834], [6.911, 0.651, 7.675], [10.343, 6.957, 5.468], [10.659, 9.39, 4.158], [2.39, 8.917, 0.155], [6.276, 6.684, 2.666], [3.184, 1.867, 9.692], [6.721, 10.694, 1.076], [7.313, 10.325, 9.678], [0.416, 10.807, 2.066], [9.053, 10.376, 6.68], [9.122, 4.869, 7.173], [0.789, 2.57, 2.898], [7.906, 5.404, 4.948], [10.685, 3.785, 9.657], [0.232, 8.303, 9.419], [5.918, 2.94, 9.015], [3.16, 1.798, 1.964], [2.833, 6.996, 2.209], [2.874, 8.29, 8.462]], "Si": [[0.557, 9.424, 2.885], [2.855, 7.795, 3.683], [7.75, 9.794, 0.077], [9.803, 7.86, 9.089], [0.543, 1.047, 6.688], [2.9, 0.806, 8.5]], "Te": [[5.312, 7.315, 7.127], [1.684, 7.276, 0.743], [7.28, 0.232, 2.87], [2.147, 1.469, 3.593], [5.548, 8.376, 2.254], [10.951, 10.674, 0.035]], "Ti": [[8.606, 6.826, 6.006], [3.817, 3.938, 5.738], [8.059, 6.774, 11.043], [1.156, 6.002, 6.093], [5.774, 10.267, 8.629], [6.131, 5.019, 3.482], [10.457, 8.943, 5.926], [4.942, 5.72, 9.962], [1.315, 9.17, 8.15], [8.99, 0.56, 8.244]]}}, "run_times": ["melt and quench on the learned potential PET-MAD-S 1.6 (with VASP's single points, to correct its pressure), 6 runs (96 to 102 atoms): 12,506 to 14,632 s each on 4 vCPUs (AMD EPYC).", "r²SCAN+rVV10 relaxation in VASP, 6 runs (96 to 102 atoms): 1,491 to 5,481 s each on 16 vCPUs (AMD EPYC, Intel Xeon).", "r²SCAN response to a field in VASP, 4 runs (96 to 99 atoms): 1,585 to 4,109 s each on 16 vCPUs (AMD EPYC).", "r²SCAN response to a field in VASP (again, by damped steps, as the Born charges had missed their sum rule), 3 runs (96 to 99 atoms): 2,391 to 2,800 s each on 16 vCPUs (AMD EPYC).", "r²SCAN+rVV10 force constants in VASP, 4 runs (96 to 99 atoms): 1,259 to 1,741 s each on 16 vCPUs (AMD EPYC, Intel Xeon).", "r²SCAN+rVV10 elastic constants in VASP, 6 runs (96 to 102 atoms): 1,751 to 3,783 s each on 16 vCPUs (AMD EPYC).", "HSE06 levels in VASP, 4 runs (96 to 99 atoms): 239 to 346 s each on 16 vCPUs (AMD EPYC, Intel Xeon).", "r²SCAN optical spectrum in VASP, 4 runs (96 to 99 atoms): 642 to 2,001 s each on 16 vCPUs (AMD EPYC)."]}